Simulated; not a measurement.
{"formula": "RbTmO2", "space_group": "R-3m", "property": "point defect", "of": {"defect": "interstitial Tm"}, "method": {"name": "r²SCAN supercell at one k-point, searched from several starting structures in PBEsol, relaxed in VASP, given its energies by single points in our DFT code, corrected for its size, and set against HSE06's band edges, with the 4f electrons of Tm held in the core, as many as Tm³⁺ has", "program": "VASP 6.6.1 for the supercells' structures, with our DFT code for their energies, our DFT code for the band edges and the permittivity, and pydefect 0.10.1 for the correction", "known_error": "This sort of defect wasn't checked systematically, but donors' levels deeper than 0.1 eV were 0.4 eV from measured ones on average, and anion vacancies' 0.6 eV; any level at which the 4f shell of Tm gains or loses an electron is missing, and so is any charge that needs one; formation energies were 0.5 eV off for Schottky and Frenkel pairs, nearly all in halides, and a like calculation of neutral oxygen vacancies was 0.8 eV off. All those tests but the oxygen vacancies' had VASP's energies for the supercells, and not our DFT code's. The cells weren't relaxed again in our DFT code, which would usually change the energies only slightly. A capture's relaxation and emission peak are more sensitive to that."}, "notes": ["Charges from +3 to +1 were calculated, in a supercell of 48 atoms whose images lie 9.6 Å apart. There, at one mean-value k-point, away from Γ, VASP relaxed ten defect structures with PBEsol, and then, with r²SCAN, the best at each charge that the defect held. A relaxation stops, often at its first step in the second functional, once it is predicted to gain under 4 meV more in the first or 8 meV in the second, and that gain is counted. One that runs out of steps may have up to 50 meV left. The size correction (after Kumagai and Oba) uses a static permittivity of 9.8 to 15.9 by axis.", "Aligned by the mean electrostatic potential, HSE06's valence-band top lies 0.73 eV below r²SCAN's, and its conduction-band bottom 0.29 eV above r²SCAN's, whose gap is 4.14 eV with the supercell's settings. The 4f electrons of Tm are held in the core, so any band edge, level or trapping that they would bring is left out. Unless it is said below, a deep level stays put while those edges move, so its depth changes by that edge's shift.", "The remaining notes are on the crystal's structure and ground state.", "Tm is calculated as trivalent, with its 4f electrons held in the core, so their moment and levels are left out. Its PAW file is pslibrary's, regenerated with an added f projector that was set by agreement with VASP.", "Tm's empty 4f level may really lie below the conduction band, and narrow the gap.", "The gap in r²SCAN is usually too narrow, unless a real 4f level lies inside it."], "caution": "Some of these results are doubtful; see the notes after them.", "structure": {"cell": {"a": 3.413, "c": 19.455}, "sites": [["Rb", "3a", 0, 0, 0], ["Tm", "3b", 0, 0, 0.5], ["O", "6c", 0, 0, 0.2244]], "relaxed_in": "r²SCAN", "starting_structure": "a measured one from the Crystallography Open Database"}, "values": {"host_band_gap_eV": 5.16, "stable_charges": [3, 1], "further_charges_may_be_stable": true, "transition_levels": [{"charges": "+3/+1", "above_valence_band_eV": 3.68, "below_conduction_band_eV": 1.48}], "formation_energy_with_fermi_level_at_valence_band_top_eV": {"+3": -2.74, "+2": 1.42, "+1": 4.62}, "formation_energy_with_fermi_level_in_mid_gap_eV": 5.0, "growth_for_these_energies": {"favours_the_defect": "most", "chemical_potentials_from_elements_at_0_K_eV": {"Tm": -3.71}, "in_equilibrium_with": ["elemental Rb", "solid Tm₂O₃ from the Materials Project"]}, "opposite_growth": {"chemical_potentials_from_elements_at_0_K_eV": {"Tm": -8.8}, "in_equilibrium_with": ["O₂ gas at 1000 K and 1 bar", "solid Rb₂O₂ from the Materials Project"], "adds_to_formation_energy_eV": 5.09}, "capture_of_a_carrier": {"charge_before": 1, "captures": "hole", "zero_phonon_line_eV": 3.2, "relaxation_energy_eV": 0.53, "mean_phonon_energy_meV": 60, "huang_rhys_factor": null, "classical_barrier_to_nonradiative_capture_eV": null, "emission_peak_if_radiative_eV": 2.67, "emission_width_at_300_K_eV": 0.46}}, "ground_state": {"method": "r²SCAN", "program": "our DFT code", "energy_above_hull_meV_per_atom": 0, "magnetic_order_without_4f_moments": "none"}, "notes_on_the_results": {"notes": ["The formation energies and levels are from single points in our DFT code with r²SCAN, at the same k-point, on the structures that VASP relaxed: the perfect cell's and the defect's at charges of +3, +2 and +1. The elements' energies are our DFT code's too, as the chemical potentials are. The structures, the spins, the orbitals that decide which states count, the band masses and the relaxation that follows a capture are VASP's. So are r²SCAN's own gap and band edges above, and the energy by which the perfect crystal traps a carrier, which therefore compares only roughly with the energies here. Our DFT code holds the 4f electrons of Tm in the core too, with an f projector that was set by agreement with VASP.", "The level (+3/+1) takes more than one electron at once (negative U), and there the charge +2 lies 0.48 eV higher. It isn't known whether the defect can turn negative.", "At a charge of +3, it has 4 O at 2.09 to 2.27 Å, and one O atom has moved 0.8 Å towards it. At a charge of +1, it has 3 O at 2.09 Å, and one Tm atom has moved 1.3 Å away from it.", "From its element at 0 K, whatever else that would form, it costs 3.71 eV less.", "At a charge of +1 the defect can capture a hole from the valence-band top, which frees 3.20 eV. The atoms then move, by 1.0 amu^½ Å in mass-weighted distance, and give 0.53 eV to phonons, so the emission peaks at 2.67 eV. Of that relaxation, 0.37 eV is the correction for the cell's size, mostly for the ions' polarisation beyond it. The motion and its forces are only those within the cell. By the forces that set off that motion, the phonons' mean energy is 60 meV. That makes the band 0.42 eV wide at half its height in the cold, and 0.46 eV at 300 K. The classical barrier to capture and the Huang–Rhys factor are too sensitive to the small forces that were left on the initial structure to be given. Any error in HSE06's gap passes into these energies. This capture is at the level (+2/+1), 3.20 eV above the valence-band top and 1.96 eV below the conduction-band bottom. That isn't among the levels above, since the state at a charge of +2 misses being stable by 0.48 eV where it comes nearest. In that state, with one unpaired electron and 80% of the atoms' spin on two Tm, it has 3 O at 2.06 Å, and one Tm atom has moved 1.4 Å away from it. Stiff modes rule the phonons' mean energy, so a Huang–Rhys factor made from it would be a lower bound. This isn't the light of a transition within Tm's own d or f shells, which wasn't calculated. The hole is taken from its band's edge, though by this method it first traps itself in this crystal, by 0.49 eV, which would lower the zero-phonon line by as much. In our tests in GaN, this method's emission peaks were 0.15 to 0.9 eV too low.", "These further numbers aren't settled. With a calculated band mass of 0.56 free-electron masses, a hydrogen-like model would bind the electron at a charge of 0 by roughly 0.041 eV.", "No charge more negative than +1 was calculated. The defect may rearrange again to take more carriers, so which of those are stable isn't known.", "These numbers aren't settled, and are only for information. With the Fermi level at the valence-band top, the formation energy came out at 9.74 eV or less at a charge of 0. A bound isn't a run's energy, but that of the next charge with a weakly bound carrier added.", "O₂ is taken as no richer than at 1000 K and 1 bar, and all else is at 0 K. With the Fermi level less than 0.91 eV above the valence-band top its energy is below zero, so it would form until it had pushed the Fermi level back.", "The size correction reaches 1.8 eV, so the energy at a charge of +3 is less sure. Each charge's spin was chosen at a k-point that splits degenerate levels, and in PBEsol unless another came close there, so a higher one may be the true one. Only its likeliest places were calculated, so a lower one may have been missed. Only the nearest neighbours are listed, so longer bonds may be left out. HSE06 often makes so wide a gap too narrow, by a few tenths of an eV or, in the widest, by over 2 eV, so levels may lie further from one edge or both than is given, and one just inside the true gap may be missed. The edges' error also passes into the formation energies of charged states, and of those with a shallow or localised carrier.", "Another form of this crystal is 2 meV per atom lower, so this one may be unstable to a distortion that this supercell can't hold."]}, "run_times": {"this_property": ["Our DFT code, r²SCAN single point (4 atoms, 196 k-points): 5 s on 4 vCPUs (Intel Xeon).", "Our DFT code, HSE06 single point with band energies (4 atoms, 100 k-points, bands at 1 k-point): 30 s on 16 vCPUs (Intel Xeon).", "Our DFT code, r²SCAN single point with band energies (4 atoms, 432 k-points, bands at 4 k-points): 6 s on 4 vCPUs (Intel Xeon).", "Our DFT code, r²SCAN DFPT Γ-point phonons, permittivity and Born charges with their ground state (4 atoms, 196 k-points, 256-point k-mesh for the field's response in a reduced basis, 672-point k-mesh for the sum of the electric susceptibility): 2.7 min on 4 vCPUs (Intel Xeon).", "pydefect, finite-size charge corrections, 15 runs: 1 to 3 s each on 4 vCPUs (AMD EPYC), summing to 33 s.", "Our DFT code, r²SCAN single point, 4 runs (1 k-point): from 6 s (49 atoms, charged cell) to 14 s (48 atoms) on 16 vCPUs (Intel Xeon), summing to 36 s.", "Its runs, timed or not, include those on the perfect crystal, and any on an element, but not those behind its hull of competing phases."]}}